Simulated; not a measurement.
{"formula": "Co4NiRhIr2", "space_group": "P4/mmm", "property": "magnetic ground state among collinear orders", "method": {"name": "r²SCAN", "program": "dft", "known_error": "On metals of V to Ni other than oxides and halides in our tests, it told rightly whether a magnet has a net moment or is an antiferromagnet in 82 of 96, made strong magnets' net moments 14% too large on average, and gave moments to 13 of 22 that have no magnetic order. Its competing phases and elements may have used any of our builds. Put on one zero, their energies agreed within 0.13 meV per atom in nine of ten, but about one magnetic run in fifty ended in another state."}, "notes": ["The moments are spins alone, and a site's is that within a sphere whose radius is about 0.4 of its atom's shortest bond.", "A label such as Ir1 counts that element's sites, in the structure's order.", "The values with spin–orbit coupling rest on a further run, with no atom moved and the spins started along c. All the others leave it out.", "Moments that are too large can reverse the polarisation's sign, as they do in iron.", "r²SCAN puts the magnetic metals Cr, Fe and Co too low in energy beside many of their compounds, so one that has been made can seem unstable, most of all where that element is among its competing phases.", "In our tests r²SCAN made most magnetic metals' net moments too large, a few by over half. A weak moment can be several times too large, and even a large one may not be real.", "The magnetic orders were compared without spin–orbit coupling, which is strong on Rh and Ir, and can change which is lowest."], "caution": "Some of these results are doubtful; see the notes after them.", "structure": {"cell": {"a": 3.727, "c": 7.146}, "sites": [["Co", "4i", 0, 0.5, 0.2447], ["Ni", "1a", 0, 0, 0], ["Rh", "1d", 0.5, 0.5, 0.5], ["Ir", "1b", 0, 0, 0.5], ["Ir", "1c", 0.5, 0.5, 0]], "relaxed_in": "r²SCAN", "starting_structure": "a calculated one from the Alexandria database"}, "values": {"magnetic_order": "ferromagnetic", "kind_of_order_is_decided_in_this_method": true, "net_moment_μB_per_formula_unit": 11.74, "magnetisation_T": 1.38, "site_moments_μB": {"Co": 2.2, "Ni": 0.86, "Rh": 0.84, "Ir1": 0.84, "Ir2": 0.88}, "spin_polarisation_at_fermi_level_percent": -50, "with_spin_orbit": {"sizes_of_spin_moments_μB": {"Co": 2.2, "Ni": 0.86, "Rh": 0.84, "Ir": 0.85}, "net_spin_moment_μB_per_formula_unit": 11.72}, "without_it_on_the_same_k_points": {"sizes_of_spin_moments_μB": {"Co": 2.22, "Ni": 0.88, "Rh": 0.87, "Ir": 0.89}, "net_spin_moment_μB_per_formula_unit": 11.93}, "list_of_orders": [{"order": "parallel spins", "energy_meV_per_magnetic_atom": 0}, {"order": "spins opposed in half of the Co–Ir1 pairs at 2.61 Å, none of the Co–Co pairs at 2.64 Å and all at 3.50 Å (0.1 μB on Ni, 0.1 μB on Rh and 0.2 μB on only half of the Ir)", "energy_meV_per_magnetic_atom": 67}, {"order": "spins opposed in half of the Co–Co pairs at 2.64 Å and none at 3.50 Å (no moment on Ni, no moment on Rh and no moment on Ir)", "energy_meV_per_magnetic_atom": 76}]}, "ground_state": {"method": "r²SCAN", "program": "dft", "energy_above_hull_meV_per_atom": 59}, "notes_on_the_results": {"notes": ["By their coarse meshes of k-points, the list's energies can be several meV off.", "The polarisation is averaged over about 0.1 eV, and is negative since it favours the minority spin.", "This is the lowest state found from 31 collinear starts. The list's distances and energies, per Co or Ni atom, are from rougher runs with fewer k-points, on the structure relaxed from parallel spins. With the two compared states relaxed and with the full k-points, the best other state lies 60 meV per Co or Ni atom higher. The list leaves out further states, from +133 up."]}}